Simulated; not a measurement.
{"formula": "CaBiMgO4", "space_group": "Imma", "property": "band gap", "method": {"name": "HSE06, without phonons or spin–orbit coupling, but for the values that name the coupling", "program": "dft", "known_error": "In our tests HSE06 closed several narrow gaps, of up to 0.3 eV, and an optical one of 0.75 eV. A zero can also be false where the real crystal has a lower symmetry."}, "notes": ["The calculation keeps the crystal's symmetry, so it could miss a gap that needs orbitals or charges to order, or atoms to pair."], "caution": "The crystal's structure or ground state is in some doubt; see the notes after the results.", "structure": {"cell": {"a": 6.532, "b": 6.873, "c": 8.967}, "sites": [["Ca", "4e", 0, 0.25, 0.6326], ["Bi", "4a", 0, 0, 0], ["Mg", "4c", 0.25, 0.25, 0.25], ["O", "8h", 0, 0.0385, 0.244], ["O", "8i", 0.2226, 0.25, 0.0118]], "relaxed_in": "r²SCAN", "starting_structure": "a calculated one from the Alexandria database"}, "values": {"band_gap_eV": 0.0, "band_gap_with_spin_orbit_eV": 0.0}, "ground_state": {"method": "r²SCAN", "program": "dft", "energy_above_hull_meV_per_atom": 141, "band_gap_eV": 0.0, "band_gap_with_spin_orbit_eV": 0.0, "magnetic_order": "none"}, "notes_on_the_results": {"notes": ["The valence and conduction bands overlap, by at least 0.17 eV.", "When HSE06 is made self-consistent with spin–orbit coupling, any gap is still under 0.05 eV.", "The remaining notes are on the crystal's structure and ground state.", "By the formula's charges, its Bi has a partly filled s shell, so in the real crystal those ions may split into two valences and open a gap. In our tests BaBiO₃, SrBiO₃ and BiO₂ were metals with one Bi site, but had gaps in lower forms with two."]}, "run_times": {"this_property": ["HSE06 single point with band energies (14 atoms, 4×4×4 k-mesh, bands at 5 k-points): 46 s on 16 vCPUs (Intel Xeon).", "HSE06+SOC single point (14 atoms, 4×4×4 k-mesh): 2.1 min on 16 vCPUs (AMD EPYC).", "Together these used 46 vCPU-minutes."]}}